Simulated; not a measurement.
{"material": "amorphous SiO₂/largely crystalline HfO₂ with an oxide layer of 75% Zr and 25% Ga", "family": "dipole layers between amorphous silica and largely crystalline hafnia", "design": {"dopant": "Ga", "codopant": "Zr", "share": 75}, "added_cations_1e14_per_cm2": {"Ga": 1.81, "Zr": 5.44}, "method": "Learned potentials made this structure. NEP89 quenched the two films, and PET-MAD relaxed them, and then, with every mass set to 25 u, melted the middle of the stack at 5000 K, held it at 3200 K for 4.5 ps, cooled it to 1400 K in 9 ps and then to 100 K, and relaxed it. r²SCAN at 500 eV (PAW, Γ point, dipole correction) then relaxed it for up to 12 steps, towards 0.12 eV/Å. Atoms tagged 0 stayed where the potentials put them, and those tagged 2 moved as one body. The undoped stacks' and crystalline oxides' values were calculated beforehand in the DFT code, with the same PAW files. A threshold shift is the vacuum step of a blank, which is the same stack with a layer of HfO₂, less this stack's.", "check_against_measurements": "This method missed its check: for six elements, differences between mean shifts were 0.32 V off, where 0.25 was allowed and predicting no change gives 0.44. That supports a large change's direction, and not its size. The other quantities are unchecked. No measured shift was compared for Ga. No measured shift was compared for Zr.", "limits": "There is no silicon channel, gate metal or fixed charge, and the layer was put at the interface by hand. The potentials have no explicit long-range electrostatics. PET-MAD's energies favour large dipoles more than r²SCAN's do, so it probably exaggerates differences between layers. The slab's free faces can set its gap. The melt's height is fixed by an assumed volume for each oxide, which the added thickness mostly repeats.", "note": "This is one small glass. Its step scatters from glass to glass by 0.6 to 1.2 V, depending on the layer, so only the mean of many is a prediction. A state's shares are as the DFT code divides it among the atoms, and another division would give other shares.", "zero_of_the_shifts": "The blank only adds HfO₂ to HfO₂, which should shift nothing, yet its vacuum step lies 0.26 ± 0.05 V from that of the stack with no layer, for an unknown cause. So the zero of these shifts is unsure by about that much, and those from the blank were mostly more negative than the measured ones. This layer's mean shift is negative from the blank and positive from the stack with no layer, so the calculation doesn't show which way it moves a threshold.", "threshold_shift_of_all_cells_V": {"mean": -0.152, "standard_error": 0.068, "cells": 128, "mean_from_the_stack_with_no_layer": 0.113}, "r2SCAN": {"vacuum_step_hafnia_less_silica_eV": -1.808, "slab_gap_eV": 4.296, "highest_filled_state_shares": {"O": 0.95, "Si": 0.0, "Hf": 0.03, "Zr": 0.02, "Ga": 0.0}, "lowest_empty_state_shares": {"O": 0.4, "Si": 0.0, "Hf": 0.44, "Zr": 0.15, "Ga": 0.01}, "threshold_shift_V": 0.663, "largest_force_left_eV_per_angstrom": 0.105, "dopants": {"Ga": {"effective_coordination_number": 4.67, "oxygen_bond_angstrom": 1.897, "share_of_its_oxygens_on_Si": 0.33, "share_of_its_oxygens_on_Hf": 0.78}, "Zr": {"effective_coordination_number": 5.11, "oxygen_bond_angstrom": 2.057, "share_of_its_oxygens_on_Si": 0.38, "share_of_its_oxygens_on_Hf": 0.54}}, "Si_O_Si_bridges": 41, "oxygens_on_one_Si": 14, "O_O_bonds": 0}, "structure_from_the_learned_potentials": {"cell_angstrom": [10.5, 10.5, 29.0], "elements": "O O O O O O O O O Si O O Si Si O Si Si Si O O O O O O O Si O O O O O Si O O O O O O O O O O Si Si Si O Si O O O Si O O O Si Si O O Si Si Si O Si O Si Si O O Si O Si Si O Hf O O Hf Hf Hf O O Hf Hf O O O O Hf O O O O Hf Hf Hf Hf Hf O O O O Hf Hf O O O Hf O Hf O O O Hf Hf O O Hf O O Hf O Hf O O O Hf Hf O O O O O O Hf O O O O O O O O O O O O O Zr O Zr O O O O Zr Ga Zr O O O Zr Zr O O O O Ga", "tags": "01101110110101000101001000100111001000011100110111111101000100000100111121112212122111121122111111222112222212221121222222121221111122122212111111111111111111111111111", "positions_angstrom": [[2.528, 2.356, 7.778], [2.838, 8.202, 10.787], [8.869, 0.408, 10.519], [9.384, 2.866, 5.505], [2.571, 2.702, 12.218], [0.354, 4.199, 11.9], [10.122, 6.666, 12.285], [5.701, 1.542, 8.164], [1.534, 8.858, 13.026], [2.716, 6.94, 9.756], [9.777, 0.232, 5.775], [1.573, 6.003, 10.478], [1.121, 2.605, 8.552], [0.771, 2.235, 15.506], [4.651, 5.591, 5.236], [5.046, 5.304, 8.39], [5.757, 1.38, 6.551], [9.432, 9.534, 9.833], [10.267, 6.33, 7.591], [0.54, 2.564, 13.932], [6.161, 8.542, 7.893], [0.676, 4.146, 8.396], [7.445, 10.059, 16.119], [8.3, 8.687, 6.224], [2.06, 7.514, 8.376], [2.782, 2.344, 6.16], [5.85, 7.864, 10.543], [6.246, 7.569, 5.45], [6.214, 5.723, 7.358], [6.443, 10.254, 9.812], [0.348, 9.174, 10.56], [0.121, 5.611, 11.131], [2.756, 3.814, 5.472], [6.211, 10.37, 6.076], [6.788, 2.197, 10.446], [10.495, 1.789, 7.711], [9.468, 9.701, 8.23], [2.093, 6.323, 6.066], [4.251, 1.66, 5.938], [2.457, 0.179, 11.376], [1.376, 2.083, 10.034], [5.782, 8.764, 13.935], [6.706, 8.83, 6.396], [8.045, 3.649, 6.092], [1.742, 9.224, 11.447], [4.104, 1.983, 10.234], [3.29, 5.213, 6.054], [8.799, 6.832, 14.816], [5.335, 3.351, 13.976], [4.196, 6.314, 9.427], [2.68, 1.712, 10.941], [5.545, 4.031, 9.228], [6.903, 0.364, 12.318], [7.572, 6.548, 12.528], [1.117, 7.121, 7.105], [7.289, 0.707, 10.806], [1.428, 1.684, 5.511], [7.371, 4.934, 5.264], [9.78, 4.975, 8.357], [1.375, 3.52, 12.936], [6.162, 5.963, 5.753], [6.855, 2.518, 6.115], [9.676, 9.382, 6.659], [8.59, 4.231, 7.532], [10.389, 1.69, 6.079], [6.683, 8.703, 9.466], [3.717, 4.89, 7.584], [0.492, 8.458, 6.414], [6.016, 2.464, 15.094], [9.519, 5.365, 9.928], [5.487, 2.437, 9.502], [8.878, 7.192, 13.24], [3.576, 9.028, 23.764], [3.532, 4.405, 18.189], [7.376, 1.625, 14.61], [7.295, 5.442, 19.783], [1.827, 2.628, 23.334], [1.827, 7.877, 23.332], [0.144, 4.154, 18.441], [7.078, 6.588, 23.701], [10.451, 2.673, 19.837], [3.576, 5.213, 22.234], [5.327, 7.876, 23.333], [4.997, 1.369, 15.7], [0.32, 7.968, 19.394], [7.008, 2.802, 20.114], [5.793, 7.93, 17.475], [0.08, 10.463, 22.233], [0.41, 8.84, 16.298], [7.102, 8.014, 19.676], [0.074, 3.778, 23.758], [5.326, 9.343, 21.944], [1.679, 1.405, 19.689], [5.426, 1.288, 19.641], [5.409, 6.911, 19.43], [0.078, 9.551, 18.162], [6.763, 3.844, 18.391], [7.106, 0.09, 20.127], [0.078, 6.589, 23.7], [3.578, 1.338, 23.706], [1.827, 4.092, 21.942], [8.185, 1.557, 16.531], [1.789, 8.272, 14.894], [8.829, 9.347, 21.94], [1.829, 1.366, 21.752], [8.83, 6.618, 21.746], [8.827, 2.626, 23.327], [0.078, 9.03, 23.758], [8.661, 1.642, 19.675], [7.074, 3.776, 23.754], [5.324, 1.364, 21.746], [7.078, 1.337, 23.697], [8.865, 6.822, 19.467], [1.969, 6.811, 19.682], [5.327, 6.615, 21.749], [9.422, 5.771, 17.755], [5.325, 2.627, 23.328], [8.826, 4.095, 21.939], [8.832, 1.367, 21.744], [0.076, 5.212, 22.232], [1.829, 6.614, 21.749], [7.077, 10.46, 22.232], [0.077, 0.139, 20.094], [3.577, 3.779, 23.76], [10.069, 1.301, 15.978], [7.076, 5.212, 22.232], [3.577, 10.461, 22.238], [1.773, 5.607, 18.052], [1.817, 0.146, 18.073], [3.38, 9.292, 15.778], [3.545, 5.337, 20.072], [3.534, 0.688, 20.163], [1.83, 9.341, 21.94], [8.828, 7.879, 23.329], [6.941, 1.431, 18.106], [3.577, 6.587, 23.704], [0.077, 1.337, 23.704], [5.324, 4.093, 21.938], [3.615, 7.826, 19.366], [7.077, 9.028, 23.757], [6.778, 3.292, 16.314], [3.448, 4.575, 16.174], [0.035, 5.445, 20.085], [2.06, 3.047, 18.569], [5.746, 6.218, 14.746], [3.317, 6.956, 14.877], [4.841, 2.902, 18.557], [3.568, 0.489, 16.769], [0.586, 3.691, 16.325], [5.78, 7.22, 12.382], [8.254, 8.386, 9.887], [8.985, 0.267, 18.132], [8.811, 8.203, 17.799], [5.025, 10.371, 18.163], [7.033, 9.535, 18.138], [1.717, 5.038, 15.702], [4.266, 4.999, 14.124], [2.22, 1.631, 15.787], [0.812, 6.563, 15.509], [4.469, 5.804, 12.343], [5.035, 7.814, 15.615], [7.382, 10.028, 14.009], [8.767, 8.841, 13.245], [5.369, 5.385, 18.09], [2.135, 4.62, 13.875], [8.79, 3.133, 18.034], [9.671, 7.1, 16.377]]}, "structure_after_r2SCAN": {"cell_angstrom": [10.5, 10.5, 29.0], "elements": "O O O O O O O O O Si O O Si Si O Si Si Si O O O O O O O Si O O O O O Si O O O O O O O O O O Si Si Si O Si O O O Si O O O Si Si O O Si Si Si O Si O Si Si O O Si O Si Si O Hf O O Hf Hf Hf O O Hf Hf O O O O Hf O O O O Hf Hf Hf Hf Hf O O O O Hf Hf O O O Hf O Hf O O O Hf Hf O O Hf O O Hf O Hf O O O Hf Hf O O O O O O Hf O O O O O O O O O O O O O Zr O Zr O O O O Zr Ga Zr O O O Zr Zr O O O O Ga", "tags": "01101110110101000101001000100111001000011100110111111101000100000100111121112212122111121122111111222112222212221121222222121221111122122212111111111111111111111111111", "positions_angstrom": [[2.528, 2.356, 7.778], [2.857, 8.18, 10.748], [8.86, 0.348, 10.564], [9.384, 2.866, 5.505], [2.685, 2.686, 12.175], [0.403, 4.077, 11.819], [10.209, 6.535, 12.259], [5.701, 1.542, 8.164], [1.57, 8.765, 12.954], [2.732, 6.92, 9.732], [9.777, 0.232, 5.775], [1.625, 5.936, 10.444], [1.121, 2.605, 8.552], [1.006, 2.052, 15.367], [4.651, 5.591, 5.236], [5.046, 5.304, 8.39], [5.757, 1.38, 6.551], [9.431, 9.5, 9.829], [10.267, 6.33, 7.591], [0.649, 2.364, 13.811], [6.161, 8.542, 7.893], [0.676, 4.146, 8.396], [7.659, 9.753, 15.919], [8.3, 8.687, 6.224], [2.06, 7.514, 8.376], [2.782, 2.344, 6.16], [5.874, 7.832, 10.551], [6.246, 7.569, 5.45], [6.214, 5.723, 7.358], [6.465, 10.228, 9.749], [0.358, 9.143, 10.531], [0.186, 5.51, 11.084], [2.756, 3.814, 5.472], [6.211, 10.37, 6.076], [6.806, 2.165, 10.445], [10.495, 1.789, 7.711], [9.468, 9.701, 8.23], [2.093, 6.323, 6.066], [4.251, 1.66, 5.938], [2.466, 0.152, 11.358], [1.406, 2.069, 10.027], [5.798, 8.436, 13.832], [6.706, 8.83, 6.396], [8.045, 3.649, 6.092], [1.758, 9.192, 11.4], [4.141, 1.93, 10.204], [3.29, 5.213, 6.054], [8.728, 6.491, 14.648], [5.561, 3.083, 13.782], [4.222, 6.324, 9.412], [2.722, 1.673, 10.904], [5.549, 4.027, 9.229], [6.786, 0.231, 12.254], [7.628, 6.244, 12.304], [1.117, 7.121, 7.105], [7.269, 0.657, 10.791], [1.428, 1.684, 5.511], [7.371, 4.934, 5.264], [9.78, 4.975, 8.357], [1.418, 3.425, 12.872], [6.162, 5.963, 5.753], [6.855, 2.518, 6.115], [9.676, 9.382, 6.659], [8.59, 4.231, 7.532], [10.389, 1.69, 6.079], [6.689, 8.668, 9.46], [3.717, 4.89, 7.584], [0.492, 8.458, 6.414], [6.256, 2.185, 14.885], [9.532, 5.33, 9.929], [5.514, 2.431, 9.497], [8.858, 6.934, 13.096], [3.824, 8.627, 23.543], [3.788, 4.01, 17.968], [7.636, 1.364, 14.425], [7.494, 5.068, 19.669], [2.075, 2.226, 23.112], [2.076, 7.475, 23.11], [0.358, 3.748, 18.257], [7.327, 6.186, 23.479], [10.689, 2.266, 19.628], [3.824, 4.811, 22.012], [5.576, 7.474, 23.111], [5.265, 1.011, 15.412], [0.56, 7.573, 19.146], [7.248, 2.406, 19.92], [6.019, 7.557, 17.272], [0.329, 10.061, 22.012], [0.709, 8.895, 16.036], [7.369, 7.63, 19.438], [0.323, 3.376, 23.536], [5.574, 8.941, 21.723], [1.935, 1.022, 19.477], [5.66, 0.902, 19.415], [5.666, 6.526, 19.242], [0.324, 9.203, 17.936], [7.02, 3.49, 18.227], [7.328, -0.313, 19.9], [0.326, 6.187, 23.479], [3.827, 0.936, 23.485], [2.076, 3.69, 21.721], [8.424, 1.228, 16.333], [1.86, 8.045, 14.758], [9.078, 8.945, 21.719], [2.078, 0.964, 21.531], [9.079, 6.216, 21.525], [9.075, 2.224, 23.105], [0.326, 8.628, 23.536], [8.897, 1.24, 19.465], [7.323, 3.375, 23.532], [5.572, 0.962, 21.525], [7.327, 0.935, 23.476], [9.101, 6.456, 19.288], [2.221, 6.44, 19.466], [5.575, 6.213, 21.527], [9.465, 5.306, 17.615], [5.574, 2.225, 23.106], [9.075, 3.693, 21.718], [9.081, 0.965, 21.523], [0.325, 4.81, 22.01], [2.078, 6.212, 21.527], [7.326, 10.059, 22.01], [0.338, -0.257, 19.875], [3.826, 3.378, 23.538], [10.337, 1.128, 15.93], [7.325, 4.81, 22.01], [3.826, 10.06, 22.016], [2.028, 5.279, 17.79], [2.085, -0.178, 17.861], [3.566, 8.999, 15.521], [3.766, 4.956, 19.851], [3.785, 0.28, 19.948], [2.078, 8.939, 21.719], [9.077, 7.477, 23.107], [7.185, 1.062, 17.91], [3.825, 6.185, 23.482], [0.326, 0.936, 23.482], [5.573, 3.692, 21.716], [3.866, 7.451, 19.162], [7.326, 8.626, 23.536], [6.985, 2.965, 16.151], [3.674, 4.157, 15.977], [0.295, 5.06, 19.861], [2.303, 2.7, 18.412], [5.741, 5.907, 14.47], [3.293, 6.554, 15.042], [5.087, 2.527, 18.352], [3.772, 0.195, 16.498], [0.852, 3.498, 16.186], [5.819, 6.924, 12.288], [8.264, 8.344, 9.862], [9.208, -0.128, 17.925], [9.08, 7.817, 17.533], [5.252, 10.03, 17.884], [7.25, 9.183, 17.892], [1.971, 5.002, 15.713], [4.31, 4.604, 13.913], [2.461, 1.412, 15.571], [0.794, 6.391, 15.482], [4.412, 5.586, 12.206], [5.087, 7.436, 15.504], [7.34, 9.78, 13.856], [8.689, 8.572, 13.102], [5.615, 5.021, 17.901], [2.146, 4.518, 13.828], [9.011, 2.75, 17.872], [9.602, 6.566, 16.202]]}, "run_times": ["melt and quench of 2 cells with the learned potential PET-MAD, 64 runs (167 atoms): 3,161 to 8,061 s each on 4 vCPUs (AMD EPYC).", "r²SCAN relaxation, 128 runs (167 atoms): 102 to 1,540 s each on 16 vCPUs (AMD EPYC, Intel Xeon).", "HSE06 single point, 4 runs (167 atoms): 429 to 644 s each on 16 vCPUs (AMD EPYC)."]}